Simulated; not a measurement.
{"molecule": "SnCl2(OtBu)", "what": "The cross section and rate for the ionisation of (tert-butoxo)dichlorotin by electrons, with its polarisability, in the gas", "formula": "C4H9Cl2OSn", "ligands": {"OtBu": "tert-butoxo"}, "about": "Each species is calculated as one molecule in vacuum, in its lowest form found. Molecules are chosen to fill series, and some have never been made.", "series": ["The ions of MCl2(OtBu), in the gas", "The ions of SnCl2X, in the gas", "The ions of SnClₙ(OtBu), in the gas", "The ions of SnCl₃₋ₙ(OtBu)ₙ, in the gas"], "method": {"structure": "The lowest form found of the neutral, a doublet, from starts that the learned potential OrbMol-v2 proposed. It was relaxed in ωB97X-D3(BJ), in PySCF.", "cross_section": "The binary-encounter-Bethe (BEB) model of Kim and Rudd (Phys. Rev. A 50, 3954), a formula with no fitted constant, on the binding and kinetic energies of Hartree–Fock orbitals from PySCF 2.15.1. Those are in def2-TZVP. The level with the largest share (92%) of the orbital that ωB97X-D3(BJ)'s ion lacks is moved to ωB97M-V's vertical ionisation energy, as is any that lies above that, and the others keep Hartree–Fock's energies, which are often too deep. The rates depend strongly on those levels, so they're rougher than the peak. It's the total over all the ions that a collision gives, but leaves out excitation followed by autoionisation. Orbitals of like energies are listed together. Atoms beyond Ne have that basis uncontracted, and SBKJC core potentials, after Huo and Kim (Chem. Phys. Lett. 319, 576). Ionisation from those cores is left out.", "on_G₀W₀'s_levels": "The same sum, on ωB97X-D3(BJ)'s orbitals in that basis, with their binding energies from PySCF's G₀W₀ (density-fitted, by analytic continuation), and with no level moved. Each estimates a band of the photoelectron spectrum, without spin–orbit coupling, though beyond about 20 eV a real band often breaks up into satellites. Levels that DFT puts deeper than 40 eV only keep DFT's energies, and are marked so. A level's make-up is Löwdin's, in the free atoms' orbitals. Each spin has levels of its own, which only roughly stand for the ion's multiplets.", "dipole_and_polarisability": "ωB97M-V without its VV10 term, in PySCF, with all electrons in x2c-TZVPPall and diffuse functions. The polarisability is the electronic part alone, from the dipole in small static fields."}, "checks_against_measurements": ["On 13 measured peak cross sections of main-group molecules (etchants, CO2 and halides of Si, Ga, Ge and Sn), BEB on Hartree–Fock's levels is off by a mean of 1.54 Å² (20.6%), and it misses the limits that were set beforehand (20% in values, 50% in their differences, and 85% of those with the right sign). Its mean signed error is -9.8%, and its largest is 3.71 Å². Its differences between related molecules are 38% off, and 10 of the 11 that are clearly not zero have the right sign. On those 13, BEB on G₀W₀'s levels is off by 22.7%, and misses the limits too. On 7 more (alcohols, oxides of nitrogen and C2H2), which are too few to judge, the two are off by 12.5% and 20.6%, or 16.1% and 19.5% with a rough value for SiMe4.", "The rates, and the cross sections away from the peak, aren't checked.", "On 240 measured photoelectron bands up to 20 eV, of 50 small closed-shell molecules with no metal (matched in order), G₀W₀ is off by a mean of 0.24 eV (1.6%) and at most 1.0 eV, which passes the limit of 3% that was set beforehand. On 58 measured first bands of closed shells, many with heavy atoms, G₀W₀ is off by a mean of 0.15 eV (1.3%) and at most 0.5 eV, which passes the limit of 3% that was set beforehand. Radicals' aren't checked.", "On 16 measured polarisabilities (of hydrides, halides, three metallocenes and OsO4), ωB97M-V is off by a mean of 0.31 Å³ (3.6%), which passes the limit of 6% that was set beforehand, as do its trends. It had no case like this one, so this counts as unchecked."], "vertical_ionisation_energy_eV": {"ωB97M-V": 8.98, "PBE0-D3(BJ)": 8.83, "r²SCAN-D4": 8.73, "B2GP-PLYP-D3(BJ)": 8.82}, "Hartree–Fock_orbitals_[binding_eV,kinetic_eV,electrons]": [[10.1, 24.1, 1, "moved to the ionisation energy"], [11.9, 46.2, 3], [12.4, 23.4, 2], [12.5, 31.5, 2], [12.8, 24.8, 2], [13.0, 23.7, 1], [13.0, 28.2, 1], [13.4, 22.7, 2], [13.9, 34.9, 3], [14.2, 36.0, 2], [14.3, 29.1, 3], [14.6, 31.1, 1], [15.4, 27.8, 2], [15.4, 29.9, 2], [16.2, 23.2, 1], [16.8, 23.7, 1], [17.2, 30.8, 4], [17.9, 30.5, 1], [18.4, 29.6, 1], [21.0, 40.0, 2], [25.8, 34.8, 4], [28.9, 23.6, 1], [29.0, 30.0, 1], [29.1, 39.0, 1], [29.4, 16.0, 2], [29.8, 14.4, 1], [36.2, 66.7, 2], [306.0, 435.9, 8], [559.3, 794.5, 2]], "BEB_cross_section_Å²": {"10 eV": 0.104, "12 eV": 0.321, "15 eV": 2.01, "20 eV": 6.74, "30 eV": 13.6, "50 eV": 19.5, "70 eV": 20.8, "100 eV": 20.2, "200 eV": 16.0, "500 eV": 9.34, "1000 eV": 5.64}, "its_peak": {"eV": 74, "Å²": 20.8}, "BEB_rate_coefficient_for_Maxwellian_electrons_m³_per_s": {"kT = 2 eV": {"value": 3.3e-16, "with_the_methods'_highest_and_lowest_ionisation_energies": [3.3e-16, 3.5e-16]}, "kT = 3 eV": {"value": 3.1e-15, "with_the_methods'_highest_and_lowest_ionisation_energies": [3.1e-15, 3.2e-15]}, "kT = 5 eV": {"value": 2.3e-14, "with_the_methods'_highest_and_lowest_ionisation_energies": [2.3e-14, 2.4e-14]}, "kT = 10 eV": {"value": 1.3e-13, "with_the_methods'_highest_and_lowest_ionisation_energies": [1.3e-13, 1.3e-13]}}, "on_G₀W₀'s_levels": {"G₀W₀_levels_[binding_eV,kinetic_eV,electrons,make-up]": [[9.2, 28.1, 1, "29% Cl 3p, 26% Sn 5s"], [10.5, 52.2, 2, "55% O 2p, 26% C 2p"], [10.8, 46.1, 1, "41% O 2p, 25% C 2p"], [11.3, 41.6, 1, "30% C 2p, 29% Cl 3p"], [11.6, 24.1, 3, "97% Cl 3p"], [11.9, 24.0, 1, "95% Cl 3p"], [12.0, 28.5, 2, "76% Cl 3p"], [12.1, 22.4, 1, "81% Cl 3p"], [12.4, 22.6, 1, "71% Cl 3p"], [12.8, 35.4, 4, "49% C 2p, 27% H 1s"], [12.9, 25.1, 1, "67% Cl 3p"], [13.3, 29.2, 1, "42% Cl 3p, 26% C 2p"], [13.4, 34.3, 1, "33% C 2p, 20% Cl 3p"], [13.5, 28.9, 2, "51% C 2p, 36% H 1s"], [13.6, 29.8, 1, "37% Cl 3p, 25% C 2p"], [14.4, 28.7, 4, "52% C 2p, 30% H 1s"], [15.4, 24.9, 2, "42% C 2p, 21% Cl 3p"], [15.8, 30.1, 4, "56% C 2p, 21% H 1s"], [16.6, 29.5, 2, "34% C 2p"], [18.9, 40.0, 2, "26% O 2p, 20% C 2s"], [22.8, 35.6, 4, "47% C 2s, 32% H 1s"], [24.6, 16.2, 2, "84% Cl 3s"], [25.0, 14.6, 2, "81% Cl 3s"], [25.0, 40.7, 2, "46% C 2s"], [30.4, 66.1, 2, "60% O 2s"], [280.0, 435.5, 8, "99% C 1s", "DFT's"], [523.1, 793.9, 2, "100% O 1s", "DFT's"]], "BEB_cross_section_Å²": {"10 eV": 0.065, "12 eV": 0.517, "15 eV": 3.16, "20 eV": 8.76, "30 eV": 16.5, "50 eV": 22.6, "70 eV": 23.8, "100 eV": 22.9, "200 eV": 17.9, "500 eV": 10.4, "1000 eV": 6.23}, "its_peak": {"eV": 71, "Å²": 23.8}, "BEB_rate_coefficient_for_Maxwellian_electrons_m³_per_s": {"kT = 2 eV": 4.7e-16, "kT = 3 eV": 4.3e-15, "kT = 5 eV": 3e-14, "kT = 10 eV": 1.6e-13}, "agreement": "Its first level, at 9.24 eV, is 3% above ωB97M-V's vertical ionisation energy. Its peak is 14% above that on Hartree–Fock's levels, and its rate at kT = 3 eV is 38% above theirs."}, "in_ωB97M-V": {"dipole_moment_D": 3.33, "mean_polarisability_Å³": 18.7}, "atoms_in_ωB97X-D3(BJ)_Å": "Sn 0.000 0.000 0.000; Cl -0.151 2.278 0.414; Cl -0.056 -1.072 2.080; C -2.946 -1.565 -2.556; C -2.197 -1.678 -1.228; C -1.082 -2.724 -1.331; C -3.155 -2.019 -0.084; O -1.646 -0.370 -0.976; H -3.440 -2.516 -2.808; H -3.712 -0.778 -2.490; H -2.250 -1.303 -3.367; H -0.552 -2.833 -0.370; H -0.361 -2.440 -2.115; H -1.493 -3.712 -1.588; H -2.614 -2.071 0.873; H -3.932 -1.244 -0.002; H -3.645 -2.989 -0.261", "run_times": ["ωB97X-D3(BJ) relaxations of a neutral species, with its vibrations, and its single points in four functionals and with spin–orbit coupling, and its ions at that structure, its Hartree–Fock orbitals and its dipole in small fields, in PySCF (17 atoms): 1,531 s on 8 vCPUs (AMD EPYC).", "ωB97X-D3(BJ) single points of a neutral and its cation, with the neutral's Hartree–Fock orbitals and G0W0 levels, in PySCF (17 atoms): 452 s on 8 vCPUs (AMD EPYC)."]}